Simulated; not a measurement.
{"formula": "BaBr2·2H2O", "space_group": "C2/c", "property": "large polarons", "method": {"name": "r²SCAN, by Fröhlich's model and Feynman's solution of it, from the band masses, the Born charges and the vibrations at Γ", "program": "dft", "known_error": "In our tests on six simple semiconductors and halides, the electrons' coupling lay within 20% of the value that follows from measurements in five (listed by Devreese, arXiv:cond-mat/0004497) and was half of it in CuCl (whose measured phonon we took from memory), and holes, edges of d or f bands and compounds of Pb, Bi or Po weren't tested."}, "notes": ["Spin–orbit coupling is left out. Where an edge is made of the levels of Br, other than s levels, it can change that carrier's mass severalfold, and the other values change with the mass.", "Masses are in electron masses, at the polar phonons' energy from each band edge, and α is the Fröhlich coupling. The model leaves out short-range forces, which can trap a carrier whatever its α.", "The remaining notes are on the crystal's structure and ground state.", "The gap in r²SCAN is typically 20 to 30% too narrow, by our tests."], "caution": "Some of these results are doubtful; see the notes after them.", "values": {"electron_frohlich_coupling": 3.38, "electron_polaron_binding_meV": 80, "electron_polaron_mass_m_e": 0.73, "hole_frohlich_coupling": 8.42, "hole_polaron_binding_meV": null, "hole_polaron_mass_m_e": null, "mean_longitudinal_polar_phonon_meV": 23}, "structure": {"cell": {"a": 10.496, "b": 7.165, "c": 8.381, "beta": 113.53}, "sites": [["Ba", "4e", 0, 0.1023, 0.25], ["O", "8f", 0.0073, 0.2387, 0.9408], ["H", "8f", 0.073, 0.3136, 0.6306], ["H", "8f", 0.0869, 0.3154, 0.95], ["Br", "8f", 0.2172, 0.4758, 0.3519]], "relaxed_in": "r²SCAN", "starting_structure": "a calculated one from the Materials Project"}, "ground_state": {"method": "r²SCAN", "program": "dft", "energy_above_hull_meV_per_atom": 0, "magnetic_order": "none"}, "notes_on_the_results": {"notes": ["ε∞ is 3.01 and ε₀ is 8.56, and 1/ε∞ − 1/ε₀, as a mean over directions, is 0.214. The longitudinal polar modes that screen most lie between 12 and 77 meV. One mean stands for them only roughly.", "Electrons, at Γ: the conductivity mass is 0.35, and α uses ⟨√m⟩² = 0.35. Summed over the polar modes, α is 3.38, and with a mean phonon of 23 meV the length √(ħ/2mω) is 22.0 Å. The polaron is bound by 79.8 meV, and its mass is 0.73.", "Holes, at Γ: the conductivity mass is 1.6, and α uses ⟨√m⟩² = 2.1, over 2 bands. Summed over the polar modes, α is 8.42, and with a mean phonon of 23 meV the length √(ħ/2mω) is 8.9 Å. The polaron is bound by 235 meV, and its mass is 450. With the band's anisotropy, the coupling is taken to add to the polaron's mass as α = 11.93 would in a round band. The bands' mixing, which is left out, would make the polaron heavier. By direction and band, the masses run from about 0.53 to 11 or more, so one mass stands for them only roughly. The polaron's binding and mass count as no value, since so strongly coupled a carrier may well trap itself and hop, which a large polaron's model doesn't describe."]}, "run_times": {"this_property": ["r²SCAN DFPT Γ-point phonons, permittivity and Born charges with their ground state (18 atoms, 45 k-points, further k-points of its own for the field's response): 30 s on 16 vCPUs (Intel Xeon).", "r²SCAN single point with band energies (18 atoms, 45 k-points, bands at 98 k-points): 8 s on 16 vCPUs (Intel Xeon).", "Together these used 10 vCPU-minutes."]}}